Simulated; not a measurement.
{"formula": "Sr2PdSi", "space_group": "Amm2", "property": "band gap", "method": {"name": "HSE06, without phonons or spin–orbit coupling", "program": "dft", "known_error": "In our tests HSE06 closed several narrow gaps, of up to 0.3 eV, and an optical one of 0.75 eV. A zero can also be false where the real crystal has a lower symmetry."}, "caution": "The crystal's structure or ground state is in some doubt; see the notes after the results.", "values": {"band_gap_eV": 0.0}, "structure": {"cell": {"a": 4.492, "b": 4.85, "c": 10.496}, "sites": [["Sr", "2a", 0, 0, 0], ["Sr", "2b", 0.5, 0, 0.292], ["Pd", "2a", 0, 0, 0.6899], ["Si", "2b", 0.5, 0, 0.6033]], "relaxed_in": "r²SCAN", "starting_structure": "a calculated one from the Alexandria database"}, "ground_state": {"method": "r²SCAN", "program": "dft", "energy_above_hull_meV_per_atom": 37, "band_gap_eV": 0.0, "magnetic_order": "none"}, "notes_on_the_results": {"notes": ["The remaining notes are on the crystal's structure and ground state.", "Another structure of this formula, one from Alexandria in space group R3m, lies 8 meV per atom below the crystal."]}, "run_times": {"this_property": ["HSE06 single point with band energies (4 atoms, 162 k-points, bands at 12 k-points): 25 s on 16 vCPUs (AMD EPYC)."]}}